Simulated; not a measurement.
{"formula": "Ba3Y4O9", "space_group": "R32", "property": "refractive index and optical absorption", "method": {"name": "r²SCAN by independent particles, moved to HSE06's gap, without excitons, local fields, phonons or spin–orbit coupling", "program": "dft", "known_error": "In our tests on 54 crystals with direct gaps over 1.2 eV, it missed the refractive index measured below the gap by 3% on average, while Abbe numbers were about a quarter too high, and absorption near the edge was often only half the measured."}, "notes": ["The remaining notes are on the crystal's structure and ground state.", "The gap in r²SCAN is typically 20 to 30% too narrow, by our tests."], "structure": {"cell": {"a": 6.096, "c": 25.438}, "sites": [["Ba", "3a", 0, 0, 0], ["Ba", "6c", 0, 0, 0.4169], ["Y", "6c", 0, 0, 0.1565], ["Y", "6c", 0, 0, 0.2819], ["O", "9d", 0.4357, 0, 0], ["O", "18f", 0.0138, 0.5694, 0.4437]], "relaxed_in": "r²SCAN", "starting_structure": "a calculated one from the Materials Project"}, "values": {"refractive_index_at_long_wavelengths": 1.93, "electronic_permittivity": 3.72, "refractive_index_at_589_nm": 1.97, "refractive_index_at_589_nm_by_polarisation": {"across c": 1.96, "along c": 1.98}, "birefringence_at_long_wavelengths": 0.021, "birefringence_at_589_nm": 0.025, "abbe_number": 36, "onset_of_direct_absorption_at_1_per_μm_eV": 4.96, "onset_above_band_gap_eV": 0.16, "onset_of_direct_absorption_at_10_per_μm_eV": 5.15, "direct_absorption_at_589_nm_per_μm": 0, "efficiency_of_an_ideal_solar_cell_0.5_μm_thick_by_direct_absorption_percent": 0.0}, "ground_state": {"method": "r²SCAN", "program": "dft", "energy_above_hull_meV_per_atom": 24, "magnetic_order": "none"}, "notes_on_the_results": {"notes": ["Every transition is moved up by 0.91 eV, which makes the least direct gap 4.79 eV, as in HSE06. That is also its band gap.", "The transition across r²SCAN's least direct gap, at Γ, is weak: its Kane energy 2|p|²/m is 0.69 eV, as a mean over polarisations (0.00 across c and 2.1 along c). The first transition at that point whose mean Kane energy is 1 eV or more lies 1.33 eV higher.", "Some polarisation reaches 1 per μm at 4.82 eV, and at 5.02 eV all of them do, a spread of 0.19 eV. By axis, it is first reached at 5.02 eV across c and 4.82 eV along c.", "Up to 12 eV, the mean ε₂, smoothed, has peaks of 1.0 at 5.3 eV, 4.8 at 7.3 eV, 4.7 at 8.2 eV and 5.2 at 9.6 eV.", "The onsets share the error of HSE06's gap. In our tests on crystals other than halides to which it gave 4 to 6 eV, HSE06 missed 14 measured band gaps by 0.4 eV on average, nearly always too narrow, and 28 edges of absorption by as much, either way.", "The remaining notes are on the crystal's structure and ground state.", "The crystal's relaxation began in space group R3 with 16 atoms in the primitive cell, and ended within 0.03 Å of the higher symmetry of space group R32."]}, "run_times": {"this_property": ["HSE06 single point with band energies (16 atoms, 25 k-points, bands at 4 k-points): 1.7 min on 16 vCPUs (AMD EPYC).", "r²SCAN single point with independent-particle optics, 2 runs (16 atoms, 81 k-points): 19 s (1 k-point for the optics, 66 empty bands) and 4.2 min (91 empty bands) on 4 vCPUs (AMD EPYC).", "Together these used 46 vCPU-minutes."]}}